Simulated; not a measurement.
{"formula": "SbO2F", "space_group": "Cc", "property": "point defect", "of": {"defect": "V on Sb's site"}, "method": {"name": "r²SCAN supercell at one k-point, searched from several starting structures in PBEsol, relaxed in VASP, given its energies by single points in our DFT code, corrected for its size, and set against HSE06's band edges", "program": "VASP 6.6.1 for the supercells' structures, with our DFT code for their energies, our DFT code for the band edges and the permittivity, and pydefect 0.10.1 for the correction", "known_error": "Twenty-nine levels of Ti to Cu, nearly all in tetrahedral semiconductors, were 0.2 eV from measured ones on average, but both in gaps of over 3.5 eV were 0.8 too high; formation energies were 0.5 eV off for Schottky and Frenkel pairs, nearly all in halides, and a like calculation of neutral oxygen vacancies was 0.8 eV off. All those tests but the oxygen vacancies' had VASP's energies for the supercells, and not our DFT code's. The cells weren't relaxed again in our DFT code, which would usually change the energies only slightly."}, "notes": ["Charges from +2 to −2 were calculated, in a supercell of 64 atoms whose images lie 10.1 Å apart. There, at one mean-value k-point, away from Γ, VASP relaxed 22 defect structures with PBEsol, and then, with r²SCAN, the best at each charge that the defect held. A relaxation stops, often at its first step in the second functional, once it is predicted to gain under 4 meV more in the first or 8 meV in the second, and that gain is counted. One that runs out of steps may have up to 50 meV left. The size correction (after Kumagai and Oba) uses a static permittivity of 8.8 to 14.1 by axis.", "Where V has a partly filled d or f shell, its levels are less sure, since r²SCAN misplaces such a shell.", "An electron that might trap itself beside it wasn't sought. Only the nearest neighbours are listed, so longer bonds may be left out. HSE06 often makes so wide a gap too narrow, by a few tenths of an eV or, in the widest, by over 2 eV, so levels may lie further from one edge or both than is given, and one just inside the true gap may be missed. The edges' error also passes into the formation energies of charged states, and of those with a shallow or localised carrier.", "The remaining notes are on the crystal's structure and ground state.", "The gap in r²SCAN is typically 20 to 30% too narrow, by our tests."], "caution": "Some of these results are doubtful; see the notes after them.", "structure": {"cell": {"a": 8.618, "b": 5.17, "c": 5.468, "beta": 124.58}, "sites": [["Sb", "4a", 0, 0.2185, 0], ["O", "4a", 0.0665, 0.0781, 0.7489], ["O", "4a", 0.2403, 0.3804, 0.2622], ["F", "4a", 0.4315, 0.0559, 0.7495]], "relaxed_in": "r²SCAN", "starting_structure": "a calculated one from the Materials Project"}, "values": {"host_band_gap_eV": 3.23, "stable_charges": [0], "transition_levels": [], "formation_energy_with_fermi_level_at_valence_band_top_eV": {"0": 0.25}, "formation_energy_with_fermi_level_in_mid_gap_eV": 0.25, "growth_for_these_energies": {"chemical_potentials_from_elements_at_0_K_eV": {"V": -8.13, "Sb": -4.17}, "in_equilibrium_with": ["the phases into which the crystal would decompose, in its place", "solid Sb₂O₅", "solid SbOF₃ (structure by analogy)", "solid SbF₄ from the Materials Project", "solid VSbO₅ from Alexandria"]}}, "ground_state": {"method": "r²SCAN", "program": "our DFT code", "energy_above_hull_meV_per_atom": 24, "magnetic_order": "none"}, "notes_on_the_results": {"notes": ["Aligned by the mean electrostatic potential, HSE06's valence-band top lies 0.92 eV below r²SCAN's, and its conduction-band bottom 0.24 eV above r²SCAN's, whose gap is 2.08 eV with the supercell's settings. These values leave out spin–orbit coupling, which hardly changes the ground state's gap. Unless it is said below, a deep level stays put while those edges move, so its depth changes by that edge's shift.", "The formation energies and levels are from single points in our DFT code with r²SCAN, at the same k-point, on the structures that VASP relaxed: the perfect cell's and the defect's at a charge of 0, and also as the trapped hole distorts it. The elements' energies are our DFT code's too, as the chemical potentials are. The structures, the spins, the orbitals that decide which states count and the relaxation that follows a capture are VASP's. So are r²SCAN's own gap and band edges above, and the energy by which the perfect crystal traps a carrier, which therefore compares only roughly with the energies here.", "At a charge of 0, it has 4 O at 1.71 to 1.81 Å and 2 F at 2.26 to 2.29 Å, where Sb had 4 O at 1.91 Å and 2 F at 2.09 to 2.12 Å. At a charge of +1 the defect has the localised hole. 78% of its orbital is on one O, with 10% on another O nearby. The first O's 2 bonds to Sb, of 1.91 Å, lengthen by 0.12 Å.", "By these energies the crystal can't form from F₂ and O₂ at 1000 K and 1 bar (−1.09 eV for F and −1.10 eV for O), so, of the growths that its competing phases allow, the one that needs the least of those gases is taken, whether or not it is the best. These energies put the crystal 7 meV per atom above its competing phases of other formulas, which is within the functional's error, so it is taken as level with them, which narrows the chemical potentials' range or fixes them.", "The following capture's numbers are only for information, and aren't settled, since the energy of one of its two charges isn't. At a charge of +1 the defect can capture an electron from the conduction-band bottom, which frees 2.31 eV. The atoms then move, by 2.8 amu^½ Å in mass-weighted distance, and give 1.21 eV to phonons, so the emission peaks at 1.10 eV. Of that relaxation, 0.35 eV is the correction for the cell's size, mostly for the ions' polarisation beyond it. The motion and its forces are only those within the cell. By the forces that set off that motion, the phonons' mean energy is 52 meV, and so the Huang–Rhys factor is 23. That makes the band 0.59 eV wide at half its height in the cold, and 0.68 eV at 300 K. The two states' parabolas cross 0.25 eV up, which is the classical barrier to capture without light. Any error in HSE06's gap passes into these energies.", "A hole traps itself beside it by 0.95 eV, and in the perfect crystal by 0.87 eV, both by VASP, so the defect hardly binds it, and the energy and levels at a charge of +1 aren't counted.", "These numbers aren't settled, and are only for information. With the Fermi level at the valence-band top, the formation energy came out at −0.67 eV at a charge of +1. A localised carrier's energy is from an orbital of the distorted cell without it, and moves with its band edge from r²SCAN to HSE06. Counted from the valence-band top, the runs put the level (+1/0) at 0.92 eV.", "The remaining notes are on the crystal's structure and ground state.", "The crystal lies 24 meV per atom above another structure of this formula, one from our own calculations in space group P2_1/c, whose strongest bonds, judged by their lengths, form layers."]}, "run_times": {"this_property": ["Our DFT code, r²SCAN single point, 4 runs: from 8 s (8 atoms, 100 k-points) to 36 s (64 atoms, 1 k-point) on 4 vCPUs (Intel Xeon), summing to 81 s.", "Our DFT code, HSE06 single point with band energies (8 atoms, 100 k-points, bands at 2 k-points): 24 s on 16 vCPUs (Intel Xeon).", "Our DFT code, r²SCAN single point with band energies (8 atoms, 196 k-points, bands at 4 k-points): 11 s on 4 vCPUs (Intel Xeon).", "Our DFT code, r²SCAN DFPT Γ-point phonons, permittivity and Born charges with their ground state (8 atoms, 144 k-points, further k-points of its own for the field's response): 36 s on 16 vCPUs (Intel Xeon).", "pydefect, finite-size charge corrections, 27 runs: 1 to 4 s each on 4 vCPUs (AMD EPYC), summing to 76 s.", "Our DFT code, r²SCAN single point with band energies (8 atoms, 196 k-points, bands at 18 k-points): 10 s on 4 vCPUs (Intel Xeon).", "Its runs, timed or not, include those on the perfect crystal, and any on an element, but not those behind its hull of competing phases."]}}